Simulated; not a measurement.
{"formula": "Ba2N2I", "space_group": "C2/c", "property": "band gap", "method": {"name": "HSE06, without phonons or spin–orbit coupling", "program": "dft", "known_error": "We have no test on such magnets, and in our tests on 44 magnetic insulators of 3d metals HSE06 missed the measured gap by 0.7 eV on average."}, "notes": ["Whether the gap is direct is judged in the zone of the magnetic cell, which is twice as large as the crystal's primitive cell and folds its bands.", "Spin–orbit coupling, which is left out, may narrow or close this gap.", "In our tests on 207 iodides, it took 0.2 eV off the gap in the median, and up to 0.5.", "HSE06 with spin–orbit coupling isn't set up here for magnets."], "caution": "The crystal's structure or ground state is in some doubt; see the notes after the results.", "values": {"band_gap_eV": 0.47, "gap_type": "indirect", "least_direct_gap_eV": 0.76, "band_gap_with_spin_orbit_eV": null, "sizes_of_the_largest_moments_within_atomic_spheres_μB": {"N": 0.12}}, "structure": {"cell": {"a": 16.725, "b": 4.44, "c": 7.322, "beta": 100.47}, "sites": [["Ba", "8f", 0.1561, 0.2087, 0.1568], ["N", "8f", 0.2283, 0.3572, 0.5248], ["I", "4e", 0, 0.7154, 0.25]], "relaxed_in": "r²SCAN+rVV10", "starting_structure": "a calculated one from the Alexandria database"}, "ground_state": {"method": "r²SCAN+rVV10", "program": "dft", "energy_above_hull_meV_per_atom": 0, "band_gap_eV": 0.0, "band_gap_with_spin_orbit_eV": 0.0, "magnetic_order": "antiferromagnetic"}, "notes_on_the_results": {"notes": ["The remaining notes are on the crystal's structure and ground state.", "Only some starts reach its moments, and DFT often gives such a metal moments that the real one lacks, so this one's may not be real.", "In its magnetic order, a distortion strains the crystal by up to 0.3%, which is averaged out in the structure that is given."]}, "run_times": {"this_property": ["HSE06 single point with band energies, 4 runs (20 atoms, 3×3×3 k-mesh, spin-polarised): from 52 s (bands at 15 k-points) to 1.9 min (bands at 14 k-points) on 32 vCPUs, summing to 5.1 min."]}}